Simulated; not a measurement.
{"formula": "CaGeSiO5", "space_group": "C2/c", "property": "point defect", "of": {"defect": "P on Si's site"}, "method": {"name": "DD-RSH-CAM supercell at one k-point, with the atoms held where r²SCAN left them after a search in PBEsol, and corrected for its size", "program": "VASP 6.6.1, with our DFT code for the band gap and the permittivities, and pydefect 0.10.1 for the correction", "known_error": "Seventeen donors' levels were 0.19 eV from measured ones on average, but the six deeper than 0.1 eV were 0.4 off and the worst 1.7."}, "notes": ["Charges from +1 to −1 were calculated, in a supercell of 80 atoms whose images lie 9.6 Å apart. There, at one mean-value k-point, away from Γ, VASP relaxed eleven defect structures with PBEsol, and then, with r²SCAN, the best at each charge that the defect held. A relaxation stops, often at its first step in the second functional, once it is predicted to gain under 4 meV more in the first or 8 meV in the second, and that gain is counted. One that runs out of steps may have up to 50 meV left. The size correction (after Kumagai and Oba) uses a static permittivity of 9.5 to 11.9 by axis.", "Only the nearest neighbours are listed, so longer bonds may be left out.", "The remaining notes are on the crystal's structure and ground state.", "The gap in r²SCAN is typically 20 to 30% too narrow, by our tests."], "caution": "Some of these results are doubtful; see the notes after them.", "values": {"host_band_gap_eV": 7.69, "stable_charges": [1, 0, -1], "further_charges_may_be_stable": true, "transition_levels": [{"charges": "+1/0", "above_valence_band_eV": 7.05, "below_conduction_band_eV": 0.63}, {"charges": "0/-1", "above_valence_band_eV": 7.37, "below_conduction_band_eV": 0.32}]}, "structure": {"cell": {"a": 6.483, "b": 8.606, "c": 6.767, "beta": 113.52}, "sites": [["Ca", "4e", 0, 0.3326, 0.25], ["Ge", "4a", 0, 0, 0], ["Si", "4e", 0, 0.6843, 0.25], ["O", "4e", 0, 0.0714, 0.25], ["O", "8f", 0.1014, 0.2063, 0.6121], ["O", "8f", 0.1887, 0.433, 0.9148]], "relaxed_in": "r²SCAN", "starting_structure": "a calculated one from the Open Quantum Materials Database"}, "ground_state": {"method": "r²SCAN", "program": "our DFT code", "energy_above_hull_meV_per_atom": 0, "magnetic_order": "none"}, "notes_on_the_results": {"notes": ["VASP then ran DD-RSH-CAM on three of the defect's structures and on the perfect cell, with the atoms held. Those are the states that were stable in r²SCAN or might become so, and the hybrid hasn't tested any other charge. The valence-band top is the perfect cell's highest level, moved by r²SCAN's step from its k-point to the true top, and the gap of 7.7 eV is DD-RSH-CAM's by our DFT code. DD-RSH-CAM's share of exact exchange falls from 100% at short range to 31% at long range, which is the inverse of the crystal's electronic permittivity, and is half way between at 0.3 Å.", "As the Fermi level rises through the gap, the defect's charge goes from +1 to 0, then −1. (+1/0) lies 7.05 eV above the valence-band top and 0.63 eV below the conduction-band bottom. (0/−1) lies 7.37 eV above the valence-band top and 0.32 eV below the conduction-band bottom.", "Counting from the valence-band top, the study from r²SCAN's energies, in HSE06's gap of 5.7 eV, has (+1/0) at 4.87 eV. That puts (+1/0) 0.85 eV below HSE06's conduction-band bottom. That study's energy at a charge of 0 isn't plain r²SCAN's, whose self-interaction tends to spread a carrier. The trapped electron's energy is taken from its orbital, as calculated in the same structure without that carrier. Not all of that study's levels are settled.", "At a charge of +1, it has 4 O at 1.54 Å, where Si had 4 O at 1.64 Å. At a charge of 0, with one unpaired electron and 43% of the atoms' spin on one Ge, it has 4 O at 1.52 to 1.55 Å, where Si had 4 O at 1.64 Å. At a charge of −1, it has 3 O at 1.56 to 1.62 Å, where Si had 4 O at 1.64 Å (of which 1 O is now 2.98 Å away), and lies 1.1 Å off the site.", "At a charge of −1, DD-RSH-CAM leaves a force of 1.0 eV/Å, net of any in the perfect cell, on an atom, so that state might gain up to some tenths of an eV by relaxing. With self-interaction taken out, the study in r²SCAN traps an electron 0.85 eV from the conduction-band bottom, at a charge of 0. Methods can differ by half an eV or more on such a carrier, even on one structure.", "No starting structure put a second electron into the first one's distortion, so a state with two may lie lower than any here, which would deepen its level or add one.", "In the study in r²SCAN, the last electron at a charge of −1 is bound hardly more deeply, if at all, than one that traps itself in the perfect crystal, which gains 0.30 eV with its self-interaction avoided. So it may belong or pass to the host, and that charge may not be stable. In our tests on nine oxides of Zn, Cd or main-group metals, DD-RSH-CAM's gap was always wider than the measured one, by 0.7 eV on average. So this gap may be too wide, and levels may lie nearer one edge or both than is given."]}, "run_times": {"this_property": ["Our DFT code, r²SCAN DFPT permittivity and Born charges with their ground state (16 atoms, 63 k-points, further k-points of its own for the field's response): 14 s on 16 vCPUs (AMD EPYC).", "Our DFT code, RPA@r²SCAN dielectric matrix at one q-point with its ground state (16 atoms, 3 k-points, 722 empty bands, 150 eV screening cutoff): 11 s on 16 vCPUs (AMD EPYC).", "Our DFT code, DD-RSH-CAM single point (16 atoms, 30 k-points): 36 s on 16 vCPUs (AMD EPYC).", "Our DFT code, DD-RSH-CAM's screened stand-in single point with band energies (16 atoms, 30 k-points, bands at 1 k-point): 44 s on 16 vCPUs (AMD EPYC).", "Our DFT code, r²SCAN single point (16 atoms, 63 k-points): 8 s on 4 vCPUs (AMD EPYC).", "Our DFT code, HSE06 single point with band energies (16 atoms, 30 k-points, bands at 1 k-point): 46 s on 16 vCPUs (AMD EPYC).", "Our DFT code, r²SCAN single point with band energies (16 atoms, 135 k-points, bands at 4 k-points): 15 s on 4 vCPUs (AMD EPYC).", "Our DFT code, r²SCAN DFPT Γ-point phonons, permittivity and Born charges with their ground state (16 atoms, 63 k-points, further k-points of its own for the field's response): 18 s on 16 vCPUs (AMD EPYC).", "pydefect, finite-size charge corrections, 17 runs: 2 to 3 s each on 4 vCPUs, summing to 38 s.", "Its runs, timed or not, include those on the perfect crystal, and the semilocal search for the defect's structures."]}}